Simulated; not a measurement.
{"material": "P6₃/mmc Tl(0001) on Pm-3m NiAl(111)", "family": "joints between two conductors", "design": {"substrate": "NiAl", "film": "Tl", "fit": 1}, "method": "One abrupt interface between two stoichiometric slabs in vacuum, at 0 K, with the film strained to the substrate. Indices are on the axes of each space group's standard setting. Each crystal was relaxed beforehand in r²SCAN+rVV10 in VASP. The learned potential PET-MAD ranked its faces and endings, and with D3 chose the arrangement, and but for magnetic metals and some other magnets set the film's thinning and inner displacements and each slab's far face, which DFT holds as they are. r²SCAN+rVV10 in our DFT code (PAW, 480 eV, dipole correction) relaxed up to 6 Å on each side of the interface, and the same atoms of each slab alone, for up to three pairs of endings. The values are those of the pair with the highest work of separation less the cost of its two cuts, which is the potential's less what the bare slabs gain in DFT.", "check_against_measurements": {"summary": "The works were compared with published values for 30 pairs. The 6 pairs of solid elements, whose values rest on estimated surface energies, were 0.27 J/m² off (root mean square), but the 24 of a metal on a carbide, nitride or boride, mostly measured as liquid drops and then raised by 28% (the median by which the solid metals' calculated surface energies exceed their liquids' measured surface tensions), were 1.3 J/m² too high on average, and their differences hardly beat predicting none (1.15 against 1.26 J/m²). The work functions of 41 faces, nearly all of elements, were 0.31 eV off, and 0.11 eV too low on average. Works between other compounds, and the distance, are unchecked. About a fifth of the library was added after this comparison: most of its magnets, ordered alloys and semimetals, every crystal of over 24 atoms, and those with Pr, Nd or a noble gas.", "properties": {"work of separation": {"bar": "missed, with an error in a change of 1.18 J/m², against a bar of 0.45 and 1.44 for predicting no change", "least_change_taken_as_resolved": "1.45 J/m²"}, "contact potential": {"bar": "missed, with an error in a change of 0.41 eV, against a bar of 0.30 and 0.82 for predicting no change", "least_change_taken_as_resolved": "0.45 eV"}}}, "warnings": ["Nothing tests how far the two crystals would react in time, or whether this interface could be grown. Other faces, endings or oxygen contents can give very different values."], "substrate": {"formula": "NiAl", "space_group": "Pm-3m", "lattice_lengths_A": [2.857, 2.857, 2.857], "face": "(111)", "cells_in_the_ending": 1, "outer_planes_before_relaxing": "Ni, Al at 0.8 Å, Ni at 1.6 Å, Al at 2.5 Å", "on_the_relaxed_bare_face": "each element's outermost atom lies at a depth of 0.0 Å for Ni and 0.5 Å for Al", "bare_work_function_eV": 4.43}, "film": {"formula": "Tl", "space_group": "P6_3/mmc", "lattice_lengths_A": [3.499, 3.499, 5.533], "face": "(0001)", "cells_in_the_ending": 1, "outer_planes_before_relaxing": "Tl, Tl at 2.8 Å", "note": "The lattice lengths are the unstrained crystal's, and the bare levels the strained film's.", "bare_work_function_eV": 3.66}, "fit": "4 cells of Tl(0001) on 3 of NiAl(111), with [2-1-10] along [1-21], in 42.4 Å² and 62 atoms; the film is strained by +0.0% and +0.0% in the plane and +0.2% along its normal", "values": {"work_of_separation_J_per_m2": 1.88, "shortest_distance_across_A": 2.58, "contact_potential_eV": -0.77}, "standard_errors": {}, "definitions": {"work_of_separation_J_per_m2": "The energy to part the interface into two relaxed slabs, with the film still strained.", "shortest_distance_across_A": "The shortest distance between an atom of the substrate and one of the film.", "contact_potential_eV": "The film's work function less the substrate's, on the bare faces that join."}, "search": ["the learned potential PET-MAD, with D3's dispersion, relaxed 32 placings of 2 pairs of endings, and has a work of separation of 2.03 J/m² for this one", "NiAl ends, before relaxing and in one cell of its face, in Ni, Al at 0.8 Å, Ni at 1.6 Å, Al at 2.5 Å", "Tl ends, before relaxing and in one cell of its face, in Tl, Tl at 2.8 Å"], "other_endings": ["in the same DFT with NiAl ending in Al, Ni at 0.8 Å, Al at 1.6 Å, Ni at 2.5 Å, which ranks 0.40 J/m² behind: contact potential −0.61 eV and work of separation 1.46 J/m², with a bare work function of 4.27 eV for NiAl and Tl–Al nearest across (its joined cell's furthest atom, of Tl, moved 0.49 Å)"], "bonding": "shortest distance across 2.58 Å (Tl–Ni, the film's atom first); contacts within 1.17 times their covalent radii and 0.7 Å of both atoms' shortest: Tl–Ni 16.5 per nm² at 2.58–2.75 Å, Tl–Al 7.1 per nm² at 2.95–2.96 Å", "structure": {"cell_A": [[0.0, 6.999, 0.0], [-6.061, -3.499, 0.0], [0.0, 0.0, 38.4]], "symbols": "Al Ni Al Ni Al Ni Al Ni Al Ni Al Ni Al Ni Al Ni Al Ni Al Ni Al Ni Al Ni Al Ni Al Ni Al Ni Al Ni Al Ni Al Ni Al Ni Al Ni Al Ni Tl Tl Tl Tl Tl Tl Tl Tl Tl Tl Tl Tl Tl Tl Tl Tl Tl Tl Tl Tl", "substrate_atoms": 42, "positions_from_the_learned_potential_A": [[-2.02, 1.17, 7.35], [-4.04, -0.0, 8.16], [-4.04, 2.33, 8.85], [-2.02, 1.16, 9.79], [-4.04, -0.0, 10.58], [-4.04, 2.33, 11.39], [-2.02, 1.16, 12.23], [-4.04, -0.0, 13.05], [-4.04, 2.33, 13.88], [-2.03, 1.17, 14.68], [-4.04, 0.0, 15.5], [-4.03, 2.33, 16.36], [-1.99, 1.15, 17.18], [-4.04, 0.0, 17.84], [-4.04, -2.33, 7.35], [-0.0, -0.0, 8.16], [-0.0, 2.33, 8.85], [-4.04, -2.34, 9.79], [-0.0, 7.0, 10.58], [-0.0, 2.33, 11.39], [-4.04, 4.66, 12.23], [-6.06, 3.5, 13.05], [-0.0, 2.33, 13.88], [-4.04, -2.33, 14.68], [-0.0, 0.0, 15.49], [-0.0, 2.35, 16.36], [-4.08, -2.35, 17.18], [-0.0, 0.01, 17.81], [-0.0, 4.66, 7.35], [-2.02, 3.5, 8.16], [-2.02, -1.17, 8.85], [-0.0, 4.66, 9.79], [-2.02, 3.5, 10.58], [-2.02, 5.83, 11.39], [-0.0, 4.66, 12.23], [-2.02, 3.5, 13.04], [-2.02, -1.17, 13.88], [-6.06, 1.16, 14.68], [-2.02, 3.5, 15.49], [-2.03, -1.17, 16.36], [-6.06, 1.21, 17.18], [-2.02, 3.5, 17.82], [-2.97, -1.69, 31.05], [-3.98, 0.06, 28.24], [-2.97, -1.68, 25.48], [-4.04, 0.0, 22.22], [-2.56, 5.49, 19.57], [-2.97, 1.81, 31.05], [-3.98, 3.56, 28.24], [-2.97, 1.81, 25.48], [-3.94, 3.56, 22.73], [-3.48, 2.04, 19.57], [-6.0, -3.44, 31.05], [-0.95, 1.81, 28.24], [-6.0, -3.43, 25.48], [-1.09, 1.83, 22.72], [-0.0, 7.0, 20.39], [-6.0, 0.06, 31.05], [-0.95, 5.31, 28.24], [-6.0, 0.07, 25.48], [-1.0, 5.17, 22.74], [-0.03, 2.97, 19.56]], "relaxed_positions_A": [[-2.02, 1.17, 7.35], [-4.04, -0.0, 8.16], [-4.04, 2.33, 8.85], [-2.02, 1.16, 9.79], [-4.04, -0.0, 10.58], [-4.04, 2.33, 11.39], [-2.02, 1.16, 12.23], [-4.05, -0.0, 13.06], [-4.05, 2.33, 13.88], [-2.03, 1.17, 14.71], [-4.04, 0.0, 15.51], [-4.04, 2.33, 16.37], [-1.99, 1.15, 17.2], [-4.04, 0.01, 17.85], [-4.04, -2.33, 7.35], [-0.0, -0.0, 8.16], [-0.0, 2.33, 8.85], [-4.04, -2.34, 9.79], [-0.0, 7.0, 10.58], [-0.0, 2.33, 11.39], [-4.04, 4.66, 12.23], [-6.07, 3.5, 13.06], [-0.0, 2.33, 13.89], [-4.04, -2.33, 14.71], [-0.0, 0.0, 15.49], [-0.0, 2.35, 16.38], [-4.08, -2.35, 17.2], [-0.0, 0.0, 17.81], [-0.0, 4.66, 7.35], [-2.02, 3.5, 8.16], [-2.02, -1.17, 8.85], [-0.0, 4.66, 9.79], [-2.02, 3.5, 10.58], [-2.02, 5.83, 11.39], [-0.0, 4.66, 12.23], [-2.02, 3.5, 13.06], [-2.02, -1.16, 13.89], [-6.06, 1.16, 14.71], [-2.02, 3.5, 15.5], [-2.04, -1.17, 16.38], [-6.06, 1.2, 17.2], [-2.03, 3.5, 17.83], [-3.04, -1.79, 31.0], [-4.05, -0.04, 28.19], [-3.04, -1.79, 25.43], [-4.01, 0.01, 22.31], [-2.56, 5.5, 19.6], [-3.04, 1.71, 31.0], [-4.05, 3.46, 28.19], [-3.04, 1.71, 25.43], [-3.94, 3.55, 22.72], [-3.48, 2.04, 19.59], [-6.07, -3.54, 31.0], [-1.02, 1.71, 28.19], [-6.07, -3.54, 25.43], [-1.07, 1.82, 22.72], [-0.0, 7.01, 20.39], [-6.07, -0.04, 31.0], [-1.02, 5.21, 28.19], [-6.07, -0.04, 25.43], [-1.0, 5.16, 22.72], [-0.04, 2.98, 19.6]], "largest_force_eV_per_A": 0.026}, "run_times": ["structure search with the learned potential PET-MAD and D3 (62 atoms): 103 s on 16 vCPUs (AMD EPYC).", "r²SCAN+rVV10 relaxation of a slab in our DFT code, 5 runs (20 to 62 atoms): 36 to 214 s each on 16 vCPUs (AMD EPYC, Intel Xeon).", "r²SCAN+rVV10 single point of a slab in our DFT code, 5 runs (20 to 62 atoms): 24 to 134 s each on 16 vCPUs (AMD EPYC)."]}